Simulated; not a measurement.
{"formula": "InGeTe3", "space_group": "R-3", "property": "refractive index and optical absorption", "method": {"name": "r²SCAN+rVV10 by independent particles, moved to HSE06's gap, without excitons, local fields, phonons or spin–orbit coupling", "program": "dft", "known_error": "In our tests on 54 crystals with direct gaps over 1.2 eV, it missed the refractive index measured below the gap by 3% on average, while Abbe numbers were about a quarter too high, and absorption near the edge was often only half the measured."}, "notes": ["Local fields would lower the index and the absorption most for light polarised perpendicular to its layers. In our tests on four layered semiconductors, that index less the one within the layers was 0.2 to 0.6 too high, so a large birefringence may be half the real one, and a small one many times too small or of the wrong sign. If p, d or f levels of Te form a band edge, spin–orbit coupling mixes them, which can brighten a weak or forbidden transition, though not one that parity forbids.", "The onsets share the error of HSE06's gap. In our tests on 150 semiconductors to which it gave 1 to 4 eV, HSE06 missed the measured gap by 0.3 eV on average, and was up to about 1 eV too narrow in ionic ones.", "Coordinates of k are in the reciprocal axes of the conventional cell.", "The remaining notes are on the crystal's structure and ground state.", "Without spin–orbit coupling, a narrow gap in r²SCAN+rVV10 of a compound of Sb, Te, Hg or Tl can be too wide as well as too narrow.", "With spin–orbit coupling a gap in r²SCAN+rVV10 is usually too narrow, so it needn't be nearer the real one than the gap without."], "caution": "Some of these results are doubtful; see the notes after them.", "values": {"refractive_index_at_long_wavelengths": 3.45, "electronic_permittivity": 11.9, "refractive_index_at_589_nm": 4.25, "refractive_index_at_589_nm_by_polarisation": {"across c": 4.51, "along c": 3.69}, "birefringence_at_long_wavelengths": 0.385, "birefringence_at_589_nm": 0.817, "abbe_number": null, "onset_of_direct_absorption_at_1_per_μm_eV": 1.47, "onset_above_band_gap_eV": 0.32, "onset_of_direct_absorption_at_10_per_μm_eV": 1.76, "direct_absorption_at_589_nm_per_μm": 18, "efficiency_of_an_ideal_solar_cell_0.5_μm_thick_by_direct_absorption_percent": 24.3}, "structure": {"cell": {"a": 7.144, "c": 21.591}, "sites": [["In", "6c", 0, 0, 0.1664], ["Ge", "6c", 0, 0, 0.4442], ["Te", "18f", 0.0012, 0.348, 0.4119]], "relaxed_in": "r²SCAN+rVV10", "starting_structure": "a calculated one from the Open Quantum Materials Database"}, "ground_state": {"method": "r²SCAN+rVV10", "program": "dft", "energy_above_hull_meV_per_atom": 0, "magnetic_order": "none"}, "notes_on_the_results": {"notes": ["Every transition is moved up by 0.30 eV, which makes the least direct gap 1.28 eV, as in HSE06. The band gap in HSE06 is 1.15 eV, and without phonons nothing is absorbed between the two.", "The transition across r²SCAN+rVV10's least direct gap, at the zone-boundary point k = (0, 0, 1.5), is weak: its Kane energy 2|p|²/m is 0.13 eV, as a mean over polarisations (0.19 across c and 0.00 along c). That is summed over the 2 transitions within about 0.03 eV of the lowest. The first transition at that point whose mean Kane energy is 1 eV or more lies 1.03 eV higher.", "The polarisations' onsets lie close together: their spread, from where one reaches 1 per μm to where all do, is 0.05 eV.", "Up to 8 eV, the mean ε₂, smoothed, has peaks of 14 at 3.1 eV, 14 at 4.2 eV and 13 at 5.5 eV.", "Light of 589 nm lies above the direct gap, so the index there is the real part of a complex one, which we haven't tested and which can change fast with the wavelength. The mean index doesn't rise from 656 nm to 486, where it is 4.21 and 4.08, so it has no Abbe number.", "Sunlight (AM1.5G) offers 42.6 mA/cm² above the band gap of 1.15 eV, of which a film 500 nm thick on a mirror, with no reflection at its front, absorbs 31.2 by direct transitions. With only the radiative loss of a perfect absorber with that gap, a film's efficiency would be 24.3%.", "Spin–orbit coupling, which is left out, narrows the least direct gap by 0.28 eV, and may move the onsets by as much."]}, "run_times": {"this_property": ["HSE06 single point with band energies (10 atoms, 4×4×4 k-mesh, bands at 3 k-points): 41 s on 16 vCPUs (AMD EPYC).", "r²SCAN+rVV10 single point with independent-particle optics, 2 runs (10 atoms, 100 k-points): 29 s (1 k-point for the optics, 17 empty bands) and 9.0 min (56 empty bands) on 4 vCPUs (AMD EPYC).", "Together these used 49 vCPU-minutes."]}}